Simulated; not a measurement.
{"material": "amorphous B₆₅N₃₅ at 2.547 g/cm³", "family": "covalent amorphous films", "design": {"base": "B", "second": "N", "second_percent": 35, "third": null, "third_percent": 0, "fourth": null, "fourth_percent": 0, "packing": 79}, "nominal_atomic_percent": {"B": 65.0, "N": 35.0}, "method": "One cell of this glass, which learned potentials quenched from the melt and DFT then relaxed. One cell's values scatter about the glass's. Springs hindered gas molecules from forming while it was hot, and where there is Si they also hinder any O from bonding to C or H. The density is an input. So fast a quench leaves far more dangling bonds than a real film has, and the composition may really crystallise or unmix. VASP then calculated the cells in r²SCAN+rVV10 at one k-point, without spin. A cell counts as relaxed if no force is over 0.15 eV/Å. A learned potential proposes how the ions follow a strain or a field, and directions in which it slides are pinned. That can leave one cell's modulus a fifth too high. The moduli are Voigt's averages, an upper bound. Neighbours are counted within 0.4 Å of the sum of their covalent radii but not across four-membered rings, and their means are over the atoms other than hydrogen. The mean bond length averages each kind of bond's median, and leaves out bonds to hydrogen. The formation energy is from the elements' crystals and molecules, whose runs had their own cutoff and k-meshes, with no correction. The electrons' responses are plain r²SCAN's. The spectrum is of independent electrons on a finer mesh, with the empty bands raised by HSE06's shift. The index is at 633 nm, from ε∞ in a finite field, with that spectrum's dispersion. A defect's absorption can pull a cell's index below √ε∞.", "check_against_measurements": {"summary": "Against measurements on deposited films, at their measured densities, this method's mean error, and its root-mean-square error in a change, were: Young's modulus 15% high and 31% (9 cases, and 4 with no value); index 31% high and 76% (10 cases, and 7 with no value); dielectric constant κ 4% low and 23% (13 cases, and 1 with no value). Over amorphous materials of all sorts, they were 1% high and 2% for 50 bond lengths, and 1% high and 13% for 53 coordination numbers. The index did no better than predicting no change. No formation energy or thermal conductivity was compared.", "properties": {"Young's modulus": {"bar": "missed, with an error in a change of 31%, against a bar of 22% and 143% for predicting no change", "least_change_taken_as_resolved": "37%"}, "dielectric constant κ": {"bar": "missed, with an error in a change of 23%, against a bar of 15% and 40% for predicting no change", "least_change_taken_as_resolved": "27%"}, "mean bond length": {"bar": "missed, with an error in a change of 2.7% among films, against a bar of 2% and 22% for predicting no change", "least_change_taken_as_resolved": "4%"}, "mean coordination number": {"bar": "missed, with an error in a change of 13% (15% among films), against a bar of 10% and 69% for predicting no change", "least_change_taken_as_resolved": "17%"}}, "failed": {"refractive index": "an error in a change of 76%, against a bar of 3.5% and 18% for predicting no change"}}, "atoms_in_the_cell": {"B": 65, "N": 35}, "density_g_per_cm3": 2.547, "youngs_modulus_gpa": 308.396, "mean_coordination": 3.92, "mean_bond_length_angstrom": 1.601, "formation_energy_ev_per_atom": -0.554, "pressure_gpa": 4.008, "bulk_modulus_gpa": 206.767, "shear_modulus_gpa": 123.219, "electronic_dielectric_constant": 6.826, "hse06_gap_between_levels_at_gamma_ev": 1.644, "failures": ["It gave no ions' response. The learned potential, which proposes the ions' moves, kept sliding into other minima."], "structure_from_the_learned_potential": {"cubic_cell_side_angstrom": 9.196, "positions_angstrom": {"B": [[7.213, 1.868, 5.59], [2.145, 2.899, 3.332], [3.723, 7.533, 8.707], [1.922, 7.404, 5.98], [1.04, 3.698, 1.157], [5.366, 6.058, 5.298], [6.383, 6.364, 6.793], [2.26, 8.269, 1.919], [2.601, 6.079, 6.818], [0.838, 5.15, 4.624], [8.2, 7.679, 8.177], [8.528, 2.711, 0.404], [0.573, 6.297, 5.977], [0.49, 6.992, 0.892], [6.756, 8.697, 6.28], [2.696, 4.382, 8.427], [8.31, 4.724, 2.465], [8.103, 5.222, 9.144], [3.794, 6.376, 0.714], [1.875, 0.912, 7.056], [0.495, 1.621, 4.959], [0.703, 3.548, 5.104], [7.19, 5.648, 5.324], [3.003, 5.961, 2.115], [8.457, 8.992, 3.528], [3.306, 7.589, 7.116], [0.468, 5.534, 7.428], [4.782, 6.044, 2.201], [6.535, 7.812, 2.136], [3.936, 0.395, 0.841], [5.602, 7.376, 4.396], [8.525, 2.902, 5.616], [5.813, 8.671, 0.165], [5.799, 5.111, 7.927], [0.968, 6.288, 2.351], [8.665, 0.852, 7.383], [4.167, 3.528, 5.88], [5.512, 0.596, 4.264], [5.568, 6.261, 0.631], [0.025, 1.927, 2.588], [2.528, 2.088, 0.001], [6.011, 4.571, 1.574], [7.199, 4.902, 6.906], [3.841, 4.766, 3.089], [6.626, 1.383, 8.084], [3.046, 2.295, 5.663], [3.364, 8.818, 5.913], [8.598, 6.465, 4.632], [4.198, 4.487, 7.443], [8.748, 3.314, 7.258], [4.588, 6.21, 6.959], [2.572, 7.384, 4.251], [6.401, 4.585, 4.189], [0.557, 8.325, 5.579], [2.222, 5.953, 5.151], [4.67, 4.579, 4.496], [4.127, 2.805, 1.779], [5.113, 2.599, 0.048], [3.78, 5.205, 5.779], [4.069, 0.077, 3.42], [0.951, 9.129, 8.996], [5.675, 3.546, 6.96], [7.151, 3.895, 5.566], [7.53, 0.652, 1.326], [5.665, 3.198, 5.0]], "N": [[3.431, 3.294, 2.842], [7.241, 0.852, 6.754], [8.8, 4.228, 0.984], [5.598, 7.142, 2.98], [8.449, 4.686, 7.735], [1.059, 2.927, 2.423], [2.044, 3.443, 0.153], [1.825, 2.51, 4.751], [8.381, 1.773, 1.449], [0.603, 0.671, 6.239], [6.953, 4.55, 2.762], [7.099, 7.617, 7.166], [3.428, 8.508, 4.465], [1.809, 1.03, 8.499], [6.641, 0.648, 0.174], [0.071, 5.555, 3.304], [1.843, 5.296, 7.797], [2.093, 7.158, 2.866], [6.117, 1.821, 4.645], [3.846, 1.843, 0.613], [6.5, 5.131, 0.141], [8.59, 2.29, 8.208], [4.437, 8.796, 8.997], [5.29, 3.349, 1.217], [1.27, 8.242, 0.857], [7.527, 8.854, 2.396], [8.844, 7.994, 4.503], [9.185, 1.039, 3.682], [3.114, 1.011, 6.306], [3.368, 9.176, 2.118], [6.047, 8.628, 5.017], [8.733, 6.62, 9.064], [8.942, 8.903, 8.27], [6.316, 7.498, 0.747], [5.749, 2.461, 7.968]]}}, "structure_relaxed_by_dft": {"cubic_cell_side_angstrom": 9.196, "positions_angstrom": {"B": [[7.285, 1.818, 5.612], [2.119, 2.912, 3.303], [3.64, 7.592, 8.726], [1.944, 7.403, 5.942], [1.041, 3.694, 1.135], [5.359, 6.093, 5.332], [6.356, 6.374, 6.801], [2.264, 8.311, 1.952], [2.624, 6.052, 6.797], [0.849, 5.136, 4.571], [8.182, 7.688, 8.228], [8.493, 2.692, 0.392], [0.617, 6.255, 5.922], [0.488, 7.034, 0.931], [6.75, 8.687, 6.307], [2.648, 4.284, 8.346], [8.32, 4.715, 2.452], [8.115, 5.241, 9.16], [3.795, 6.476, 0.771], [1.899, 0.836, 6.979], [0.471, 1.614, 4.961], [0.699, 3.561, 5.032], [7.201, 5.698, 5.345], [2.978, 6.096, 2.144], [8.428, 8.995, 3.525], [3.33, 7.552, 7.111], [0.49, 5.481, 7.343], [4.74, 6.07, 2.289], [6.489, 7.812, 2.197], [3.923, 0.434, 0.911], [5.263, 7.485, 4.472], [8.544, 2.908, 5.606], [5.783, 8.642, 0.16], [5.763, 5.101, 7.929], [0.97, 6.311, 2.362], [8.688, 0.828, 7.38], [4.215, 3.489, 5.835], [5.58, 0.628, 4.31], [5.563, 6.265, 0.647], [9.186, 1.921, 2.575], [2.535, 2.046, 9.143], [5.982, 4.594, 1.599], [7.192, 4.897, 6.9], [3.867, 4.765, 3.152], [6.58, 1.334, 8.074], [3.094, 2.25, 5.553], [3.497, 8.757, 5.923], [8.587, 6.498, 4.634], [4.165, 4.421, 7.405], [8.714, 3.314, 7.266], [4.571, 6.182, 6.991], [2.59, 7.359, 4.275], [6.43, 4.665, 4.175], [0.616, 8.331, 5.513], [2.251, 5.904, 5.136], [4.736, 4.604, 4.512], [4.074, 2.875, 1.743], [5.135, 2.598, 0.074], [3.802, 5.187, 5.774], [4.161, 0.024, 3.425], [0.971, 9.129, 8.977], [5.682, 3.533, 6.966], [7.239, 3.962, 5.507], [7.487, 0.641, 1.328], [5.735, 3.212, 5.014]], "N": [[3.367, 3.392, 2.801], [7.255, 0.84, 6.774], [8.796, 4.219, 0.982], [5.531, 7.18, 3.014], [8.453, 4.711, 7.746], [1.044, 2.902, 2.392], [2.0, 3.382, 0.103], [1.827, 2.488, 4.718], [8.339, 1.768, 1.44], [0.608, 0.631, 6.209], [6.961, 4.601, 2.747], [7.056, 7.624, 7.235], [3.729, 8.27, 4.47], [1.864, 0.986, 8.416], [6.607, 0.617, 0.17], [0.084, 5.539, 3.28], [1.846, 5.293, 7.799], [2.065, 7.206, 2.895], [6.197, 1.853, 4.643], [3.833, 1.859, 0.633], [6.473, 5.152, 0.136], [8.631, 2.282, 8.212], [4.384, 8.802, 9.059], [5.288, 3.365, 1.237], [1.282, 8.296, 0.889], [7.471, 8.874, 2.423], [8.839, 7.99, 4.473], [9.156, 1.046, 3.675], [3.132, 0.953, 6.188], [3.373, 0.02, 2.187], [6.028, 8.659, 5.073], [8.702, 6.649, 9.145], [8.956, 8.898, 8.277], [6.286, 7.489, 0.804], [5.754, 2.447, 7.989]]}}, "run_times": ["melt and quenches on learned NEPs in LAMMPS, and an anneal on PET-MAD-S 1.6, 6 runs (100 atoms): 3,308 to 3,522 s each on 4 vCPUs (Intel Xeon).", "r²SCAN+rVV10 relaxation in VASP, 5 runs (100 atoms): 243 to 571 s each on 16 vCPUs (AMD EPYC, Intel Xeon).", "r²SCAN response to a field in VASP, with no result: 2,645 s on 16 vCPUs (AMD EPYC).", "r²SCAN+rVV10 elastic constants in VASP, 5 runs (100 atoms): 588 to 1,321 s each on 16 vCPUs (AMD EPYC, Intel Xeon).", "HSE06 levels in VASP, 4 runs (100 atoms): 39 to 75 s each on 16 vCPUs (AMD EPYC, Intel Xeon).", "r²SCAN optical spectrum in VASP, 4 runs (100 atoms): 180 to 306 s each on 16 vCPUs (AMD EPYC, Intel Xeon).", "r²SCAN response to a field in VASP, 3 runs (100 atoms): 649 to 905 s each on 16 vCPUs (AMD EPYC).", "r²SCAN+rVV10 force constants in VASP, with no result, 2 runs: 338 to 401 s each on 16 vCPUs (AMD EPYC, Intel Xeon).", "r²SCAN+rVV10 force constants in VASP (100 atoms): 312 s on 16 vCPUs (Intel Xeon)."]}